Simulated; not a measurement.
{"formula": "ZnAlAsSe", "space_group": "R3m", "property": "surface energy and band edges", "of": {"face": "(0 1 -1 8)", "terminations": ["ZnAlAsSe, with ZnAlAsSe at 2.00 Å beneath it as cut", "ZnAlAsSe, with ZnAlAsSe at 2.00 Å beneath it as cut"]}, "method": {"name": "r²SCAN on a slab", "program": "dft"}, "notes": ["The cut breaks 2.2 Al–As (2.44 Å), 2.2 Al–Se (2.44 Å), 2.2 Zn–As (2.42 Å) and 2.2 Zn–Se (2.49 Å) bonds per nm², for the two new faces together.", "The slab's two sides end in the same planes, but their atoms may lie differently, so its energy and stress are their means, and any pair of numbers has one for each.", "The slab is bare and stoichiometric. A learned potential (PET-OMat) chose its cut.", "The remaining notes are on the crystal's structure and ground state.", "The gap in r²SCAN is typically 20 to 30% too narrow, by our tests."], "caution": "Some of these results are doubtful; see the notes after them.", "structure": {"cell": {"a": 4.011, "c": 19.629}, "sites": [["Zn", "3a", 0, 0, 0], ["Al", "3a", 0, 0, 0.496], ["As", "3a", 0, 0, 0.1234], ["Se", "3a", 0, 0, 0.6205]], "relaxed_in": "r²SCAN", "starting_structure": "a calculated one, made by putting other elements into a structure from the Materials Project or the Crystallography Open Database and relaxing it with the learned potential PET-OMat", "slab": {"atoms": 40, "thickness_A": 20.0, "surface_cell": {"a": 4.01, "b": 11.34, "gamma": 90.0}}}, "values": {"mean_surface_energy_J_per_m2": null, "ionisation_energy_eV": null, "electron_affinity_eV": null}, "ground_state": {"method": "r²SCAN", "program": "dft", "energy_above_hull_meV_per_atom": 1, "magnetic_order": "none"}, "notes_on_the_results": {"notes": ["As cut, the slab has an electric field inside, from a polar cut or from charge that passes between its sides, and it wasn't relaxed. Another termination of this face needn't have one. Such a field tilts a slab's levels, and makes its energy depend on its thickness. So its figures are unreliable, and none is given as a value."], "on_the_method": {"known_error": "None applies, since it gives no value."}}, "run_times": {"this_property": ["The learned potential PET-OMat, first guess at the structure, which DFT may not use (4 atoms): 8 s on 4 vCPUs (AMD EPYC).", "The learned potential PET-OMat, screening and relaxations of candidate slabs, 5 runs (at most 128 atoms): from 31 s (1 face) to 2.1 min (12 faces) on 16 vCPUs, summing to 4.8 min.", "r²SCAN relaxation in a fixed cell, 2 runs (9 k-points, cell with vacuum): 25 s (28 atoms, 4 steps) and 34 s (40 atoms, 5 steps) on 16 vCPUs (AMD EPYC).", "r²SCAN single point, 10 runs: from 4 s (4 atoms, 108 k-points) to 98 s (4 atoms, 2,450 k-points) on 4 vCPUs (AMD EPYC), summing to 4.5 min.", "r²SCAN single point, 10 runs: from 22 s (40 atoms, 9 k-points, cell with vacuum) to 3.9 min (56 atoms, 49 k-points, cell with vacuum) on 16 vCPUs (AMD EPYC), summing to 15 min.", "r²SCAN single point with band energies (40 atoms, 9 k-points, bands at 20 k-points, cell with vacuum): 52 s on 16 vCPUs (AMD EPYC).", "r²SCAN single point with band energies (4 atoms, 108 k-points, bands at 1 k-point): 3 s on 4 vCPUs (AMD EPYC).", "HSE06 single point (4 atoms, 108 k-points): 9 s on 16 vCPUs (AMD EPYC).", "HSE06 single point (28 atoms, 4 k-points, cell with vacuum): 4.2 min on 16 vCPUs (AMD EPYC).", "Together these used 7.2 vCPU-hours.", "These runs were for 6 cuts of its faces together."]}}